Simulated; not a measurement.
{"series": "Guests making the same hops into vacancies of amorphous Ni₆₀Nb₄₀, in which only the guest changes", "guest": "Rh", "host": "amorphous Ni₆₀Nb₄₀", "what": "One Rh atom on a site of Nb or Ni, hopping into a vacancy of that site's element beside it. A real glass needn't diffuse by vacancies, which can close up, above all when it's warm.", "method": "Plane-wave PAW DFT in our DFT code, in neutral cells at the host's own lattice, with a Gaussian smearing of 0.1 eV and no vibrational terms. r²SCAN relaxed the atoms to about 0.025 eV/Å, and ran climbing-image elastic bands to 0.06, at the one k-point (¼, ¼, ¼) and without the program's default test that a top has only one unstable direction. Its energies are single points with a search for lower electronic states, on a shifted 2×2×2 mesh, with a smooth cutoff centred on 510 eV, and are extrapolated to no smearing. PBEsol and RPBE have the same structures, scaled to the host's volume in that functional, with no relaxation or search of their own, so a very low barrier can come out negative. They start from r²SCAN's state, or for a foreign guest from V to Ni afresh, with a moment on it.", "search": "The learned potential PET-MAD-S 1.6 tried 96 random vacancies, each with up to three of its nearest like atoms. 64 stayed open at both ends of a hop with a barrier, and each took its easiest such hop. r²SCAN ran 12 of them for the host's own atom, and these are among those that it confirmed. So they aren't a fair sample of all its sites, and probably favour that atom over a guest. A guest starts from that atom's band. The potential also relaxed three bowed paths for it, and r²SCAN ran the lowest that went another way, if that was about as low. Other neighbours' hops, and the vacancy's way back round the guest, weren't tried.", "definitions": "The substitution energy is that of exchanging a host atom for the guest, with both elements as reservoirs. It and the binding count from any lower state to which the host relaxed once its atom was put back (host_settled_by_eV). A vacancy's formation energy is against its own element too. The binding is positive where the guest makes the vacancy cheaper to form. The barrier is the path's top over its start. The activation over the host's own atom is the guest's barrier, less that atom's on the same hop and less the binding. An element's reference is its crystal, relaxed in each functional: face-centred cubic Rh; body-centred cubic Nb; face-centred cubic Ni (μB an atom: 0.7 in r²SCAN, 0.6 in PBEsol, 0.7 in RPBE). A rate is (kT/h) exp(−barrier/kT), with that prefactor assumed, for a guest that is already at the start. It ignores the hop back, and so is no rate of diffusion. Neighbours lie within 0.45 Å of the sum of the two covalent radii. Charges and volumes are Bader's, and are null where the program warned of unstable basins at or beside the guest, and for Be, whose charges proved erratic. Moments are Hirshfeld's, and in a host that is otherwise no magnet a small one on the cell alone may be an artefact. atoms_near lists those within 3.6 Å of the guest, by their x, y and z from it in Å. band is at the one k-point, and gives each image's distance of the guest from its start in Å, and its energy in eV. Of the other bands, an unfinished one was usually stopped as too high, so its top is no saddle, and one to no well ends under 0.05 eV below its top. band's_warnings are the program's own codes. estimated_change_at_a_relaxed_volume_eV comes from the pressures and the bulk modulus, and isn't included in any value.", "lab_check": "This missed its check. In 14 cases in glasses of metals alone, changes between guests in the main method's mean activation over the host's own atom were set against those in measured activation energies of diffusion (Hahn et al., 1987; Dörner and Mehrer, 1991; Sharma et al., 1994; Faupel et al., 2003). They were off by a mean of 0.28 eV, or 99% of their measured size, and 3 of the 6 over 0.3 eV had the right sign. No barrier, binding, substitution energy or vacancy's energy was checked by itself.", "known_errors": "Sites differ, and one guest's barriers in one host scatter by a median 60% of their mean. A missed path leaves a barrier too high. Twice as many bowed paths from another seed moved 48 barriers by a mean of 0.000 eV (0.0% of their mean size). Going from the one k-point to the mesh moved 1309 barriers of voids and vacancies by a mean of 0.05 eV (5% of their mean size), and a 3×3×3 mesh then moved 16 voids' barriers by a mean of 0.02 eV (1% of their mean size). VASP's r²SCAN, on the same structures, differed from 23 barriers by a mean of 0.005 eV (0.5% of their mean size). The test of a top's order left 13 voids' barriers unchanged, 12 of them in metallic glasses. Three more, in trial cells of nitrides, gave no comparison, as the repeat found a lower start. No larger cell was tried.", "the_host": {"cells": "3 periodic cells with no surface, chosen from four or five for a low energy and no strong Bragg peak, though so small a cell can be partly ordered or demixed. Learned potentials quenched them from the melt (NEP89, under 1 GPa, at about 1, 2 and 6 K/ps). The learned PET-MAD-S 1.6 annealed each briefly and kept whichever of 580 or more local disturbances, swaps of unlike atoms among them, lowered it, and r²SCAN relaxed it to about zero stress. Such a glass can still settle further, and a deposited film can be more porous, less pure or crystalline.", "atoms_in_a_cell": {"Nb": 40, "Ni": 60}, "in_r²SCAN_without_spin": {"density_g_cm3": 8.9, "one_cell's_rough_bulk_modulus_GPa": 210, "states_at_the_Fermi_level_per_eV_and_atom": 0.9, "mean_Bader_charges_e": {"Nb": 0.94, "Ni": -0.62}}}, "over_the_hops": {"on_Nb_sites": {"substitution_energy_eV": {"count": 2, "mean": {"r²SCAN": -0.34, "PBEsol": -0.3, "RPBE": -0.32}, "r²SCAN's_range": [-0.55, -0.14], "r²SCAN's_standard_error": 0.21, "methods'_agreement_beyond_0.05_eV": {"on_each_member's_sign": {"agree": 2, "disagree": 0}, "on_each_pair's_order": {"agree": 1, "disagree": 0}}}, "binding_to_the_vacancy_eV": null, "barrier_eV": null, "activation_over_the_host's_own_atom_eV": null}, "on_Ni_sites": {"substitution_energy_eV": {"count": 2, "mean": {"r²SCAN": -0.31, "PBEsol": -0.17, "RPBE": -0.24}, "r²SCAN's_range": [-0.37, -0.25], "r²SCAN's_standard_error": 0.06, "methods'_agreement_beyond_0.05_eV": {"on_each_member's_sign": {"agree": 2, "disagree": 0}, "on_each_pair's_order": {"agree": 1, "disagree": 0}}}, "binding_to_the_vacancy_eV": {"count": 2, "mean": {"r²SCAN": 0.14, "PBEsol": 0.13, "RPBE": 0.12}, "r²SCAN's_range": [0.03, 0.25], "r²SCAN's_standard_error": 0.11, "methods'_agreement_beyond_0.05_eV": {"on_each_member's_sign": {"agree": 1, "disagree": 0, "too_close_to_tell": 1}, "on_each_pair's_order": {"agree": 1, "disagree": 0}}}, "barrier_eV": {"count": 2, "mean": {"r²SCAN": 0.32, "PBEsol": 0.29, "RPBE": 0.23}, "r²SCAN's_range": [0.29, 0.35], "r²SCAN's_standard_error": 0.03, "methods'_agreement_beyond_0.05_eV": {"on_each_member's_sign": {"agree": 2, "disagree": 0}, "on_each_pair's_order": {"agree": 1, "disagree": 0}}}, "activation_over_the_host's_own_atom_eV": {"count": 2, "mean": {"r²SCAN": -0.15, "PBEsol": -0.13, "RPBE": -0.13}, "r²SCAN's_range": [-0.27, -0.03], "r²SCAN's_standard_error": 0.12, "methods'_agreement_beyond_0.05_eV": {"on_each_member's_sign": {"agree": 1, "disagree": 0, "too_close_to_tell": 1}, "on_each_pair's_order": {"agree": 1, "disagree": 0}}}}}, "hops": [{"hop": 1, "cell": 1, "between_sites_of": "Nb", "no_barrier": "Beside this guest, a host atom (Ni) moved into the vacancy, so the guest doesn't make this hop.", "no_binding": "The vacancy didn't stay open beside this guest.", "substitution_energy_eV": {"r²SCAN": -0.55, "PBEsol": -0.52, "RPBE": -0.51}, "barrier_of_the_host's_own_atom_eV": {"r²SCAN": 0.83, "PBEsol": 0.89, "RPBE": 0.91}, "vacancy's_formation_energy_with_no_guest_eV": {"r²SCAN": 2.83, "PBEsol": 2.92, "RPBE": 2.54}, "in_r²SCAN": {"with_no_vacancy": {"distance_from_the_site_Å": 0.1, "neighbours": {"Nb": {"count": 8, "shortest_Å": 2.76, "mean_Å": 2.95}, "Ni": {"count": 7, "shortest_Å": 2.69, "mean_Å": 2.88}}, "charge_e": -0.9, "volume_Å³": 18.7, "moment_μB": 0.0}, "at_the_start": {"neighbours": {"Nb": {"count": 6, "shortest_Å": 2.65, "mean_Å": 2.81}, "Ni": {"count": 6, "shortest_Å": 2.72, "mean_Å": 2.85}}, "charge_e": -0.9, "volume_Å³": 18.7, "moment_μB": 0.0, "atoms_near": "Nb 0.67 0.86 -2.41; Nb -2.66 -0.44 -0.15; Ni 2.32 -0.60 1.29; Nb 0.04 -2.11 1.72; Nb -1.48 2.06 1.08; Ni -1.62 1.76 -1.39; Ni -1.40 -0.57 -2.42; Ni -1.61 -0.22 2.41; Nb 1.60 1.97 1.47; Ni 1.65 -2.41 -0.31; Ni 0.60 0.24 2.88; Nb -1.04 -2.74 -0.95; Ni 2.84 -0.23 -1.30; Ni 0.73 -1.83 -2.44"}}}, {"hop": 2, "cell": 1, "between_sites_of": "Nb", "no_barrier": "Beside this guest, a host atom (Ni) moved into the vacancy, so the guest doesn't make this hop.", "no_binding": "The vacancy didn't stay open beside this guest.", "substitution_energy_eV": {"r²SCAN": -0.14, "PBEsol": -0.09, "RPBE": -0.13}, "barrier_of_the_host's_own_atom_eV": {"r²SCAN": 0.77, "PBEsol": 0.83, "RPBE": 0.78}, "vacancy's_formation_energy_with_no_guest_eV": {"r²SCAN": 2.2, "PBEsol": 2.27, "RPBE": 2.02}, "in_r²SCAN": {"with_no_vacancy": {"distance_from_the_site_Å": 0.1, "neighbours": {"Nb": {"count": 5, "shortest_Å": 2.58, "mean_Å": 2.9}, "Ni": {"count": 8, "shortest_Å": 2.53, "mean_Å": 2.7}}, "charge_e": -0.63, "volume_Å³": 17.0, "moment_μB": 0.0}, "at_the_start": {"neighbours": {"Nb": {"count": 4, "shortest_Å": 2.57, "mean_Å": 2.83}, "Ni": {"count": 10, "shortest_Å": 2.51, "mean_Å": 2.76}}, "charge_e": -0.6, "volume_Å³": 17.1, "moment_μB": 0.0, "atoms_near": "Ni 1.83 -0.13 -1.71; Ni 0.33 -2.23 -1.14; Nb -2.44 -0.26 0.76; Ni -1.29 2.24 0.12; Nb -0.16 1.49 2.24; Ni 1.16 2.42 0.25; Ni -0.30 -0.44 -2.74; Ni -0.71 -1.13 2.47; Ni -2.07 0.84 -1.76; Ni -2.01 -1.63 -1.28; Ni 1.60 -0.51 2.38; Nb 0.33 2.06 -2.13; Nb 3.01 0.34 0.55; Ni 2.31 -2.04 -0.02; Ni 1.03 -2.81 1.95"}}}, {"hop": 3, "cell": 2, "between_sites_of": "Ni", "barrier_eV": {"r²SCAN": 0.35, "PBEsol": 0.33, "RPBE": 0.3}, "end_over_start_eV": {"r²SCAN": -0.62, "PBEsol": -0.7, "RPBE": -0.57}, "substitution_energy_eV": {"r²SCAN": -0.37, "PBEsol": -0.21, "RPBE": -0.3}, "binding_to_the_vacancy_eV": {"r²SCAN": 0.25, "PBEsol": 0.22, "RPBE": 0.21}, "activation_over_the_host's_own_atom_eV": {"r²SCAN": -0.27, "PBEsol": -0.25, "RPBE": -0.2}, "barrier_of_the_host's_own_atom_eV": {"r²SCAN": 0.36, "PBEsol": 0.36, "RPBE": 0.3}, "vacancy's_formation_energy_with_no_guest_eV": {"r²SCAN": 2.02, "PBEsol": 2.16, "RPBE": 1.91}, "log10_of_the_hop's_rate_per_s": {"100 °C": {"r²SCAN": 8.2, "PBEsol": 8.5, "RPBE": 8.8, "spread": 0.6}, "400 °C": {"r²SCAN": 10.6, "PBEsol": 10.7, "RPBE": 10.9, "spread": 0.3}}, "in_r²SCAN": {"with_no_vacancy": {"distance_from_the_site_Å": 0.1, "neighbours": {"Nb": {"count": 6, "shortest_Å": 2.43, "mean_Å": 2.79}, "Ni": {"count": 6, "shortest_Å": 2.45, "mean_Å": 2.65}}, "charge_e": -1.01, "volume_Å³": 17.2, "moment_μB": 0.0}, "at_the_start": {"neighbours": {"Nb": {"count": 6, "shortest_Å": 2.51, "mean_Å": 2.81}, "Ni": {"count": 4, "shortest_Å": 2.4, "mean_Å": 2.61}}, "charge_e": -1.01, "volume_Å³": 18.9, "moment_μB": 0.0, "atoms_near": "Ni 1.88 0.70 1.31; Nb -1.25 -2.17 -0.20; Nb -2.23 0.90 0.74; Ni -1.26 1.46 -1.76; Nb 0.60 -0.70 -2.48; Ni 2.43 0.53 -1.01; Ni 0.89 2.33 -1.18; Nb -0.27 -1.24 2.47; Nb 0.35 2.79 1.11; Ni -0.27 1.27 2.83; Nb -2.23 -0.58 -2.51"}, "at_the_top": {"neighbours": {"Nb": {"count": 5, "shortest_Å": 2.44, "mean_Å": 2.82}, "Ni": {"count": 4, "shortest_Å": 2.4, "mean_Å": 2.69}}, "charge_e": -0.89, "volume_Å³": 19.0, "moment_μB": 0.0, "atoms_near": "Ni 1.35 1.45 1.35; Nb -1.80 -1.65 -0.15; Nb 0.19 -0.17 -2.54; Ni 2.12 1.15 -0.96; Ni -1.31 1.75 -1.59; Nb -0.74 -0.66 2.53; Nb -2.40 1.40 0.72; Ni 0.47 -2.65 -1.43; Ni 0.59 2.93 -0.98; Ni 2.98 -0.51 1.03; Ni 0.01 -3.33 0.86; Nb 2.82 -1.18 -1.71; Ni -0.70 1.88 2.90"}, "moving_most_across_the_top": "the guest", "at_the_end": {"neighbours": {"Nb": {"count": 5, "shortest_Å": 2.59, "mean_Å": 2.76}, "Ni": {"count": 6, "shortest_Å": 2.48, "mean_Å": 2.62}}, "charge_e": -0.91, "volume_Å³": 17.9, "moment_μB": 0.0}, "jump_Å": 1.84, "neighbours_left_behind": 5, "other_atoms_that_moved_over_1_Å": [], "band": [[0.0, 0.0], [0.2, 0.1], [0.8, 0.37], [1.2, 0.12], [1.6, -0.35], [1.8, -0.49], [1.8, -0.53]], "moved_with_spin": false, "rise_in_the_cell's_pressure_from_start_to_top_GPa": -0.2, "estimated_change_at_a_relaxed_volume_eV": {"barrier": 0.0}}}, {"hop": 4, "cell": 3, "between_sites_of": "Ni", "barrier_eV": {"r²SCAN": 0.29, "PBEsol": 0.26, "RPBE": 0.15}, "end_over_start_eV": {"r²SCAN": -0.53, "PBEsol": -0.53, "RPBE": -0.47}, "substitution_energy_eV": {"r²SCAN": -0.25, "PBEsol": -0.12, "RPBE": -0.18}, "binding_to_the_vacancy_eV": {"r²SCAN": 0.03, "PBEsol": 0.03, "RPBE": 0.04}, "activation_over_the_host's_own_atom_eV": {"r²SCAN": -0.03, "PBEsol": -0.02, "RPBE": -0.06}, "barrier_of_the_host's_own_atom_eV": {"r²SCAN": 0.3, "PBEsol": 0.25, "RPBE": 0.17}, "vacancy's_formation_energy_with_no_guest_eV": {"r²SCAN": 1.45, "PBEsol": 1.59, "RPBE": 1.39}, "log10_of_the_hop's_rate_per_s": {"100 °C": {"r²SCAN": 8.9, "PBEsol": 9.4, "RPBE": 10.8, "spread": 1.9}, "400 °C": {"r²SCAN": 10.9, "PBEsol": 11.2, "RPBE": 12.0, "spread": 1.1}}, "in_r²SCAN": {"with_no_vacancy": {"distance_from_the_site_Å": 0.1, "neighbours": {"Nb": {"count": 7, "shortest_Å": 2.45, "mean_Å": 2.8}, "Ni": {"count": 4, "shortest_Å": 2.43, "mean_Å": 2.57}}, "charge_e": -1.07, "volume_Å³": 17.7, "moment_μB": 0.0}, "at_the_start": {"neighbours": {"Nb": {"count": 7, "shortest_Å": 2.46, "mean_Å": 2.78}, "Ni": {"count": 3, "shortest_Å": 2.42, "mean_Å": 2.56}}, "charge_e": -1.15, "volume_Å³": 18.9, "moment_μB": 0.0, "atoms_near": "Ni -0.82 -0.66 2.18; Nb -0.04 -1.91 -1.54; Ni 2.20 -0.66 -1.08; Nb -0.35 1.96 -1.62; Nb 1.77 -0.71 1.93; Ni -2.33 0.37 -1.38; Nb -0.01 1.83 2.04; Nb 2.22 1.74 -0.15; Nb -2.49 -1.35 0.43; Nb -0.24 -3.07 1.20; Ni -1.05 -0.50 -3.33"}, "at_the_top": {"neighbours": {"Nb": {"count": 7, "shortest_Å": 2.47, "mean_Å": 2.84}, "Ni": {"count": 3, "shortest_Å": 2.46, "mean_Å": 2.68}}, "charge_e": -1.04, "volume_Å³": 19.1, "moment_μB": 0.0, "atoms_near": "Ni -0.25 -1.39 2.01; Nb 0.24 1.23 -2.13; Nb 0.62 1.25 2.04; Ni -1.90 -0.27 -1.66; Nb 0.41 -2.35 -1.42; Nb -2.01 -1.99 0.23; Nb 2.14 -1.30 1.49; Nb 2.67 1.17 -0.44; Ni -1.88 2.20 -0.97; Ni 2.61 -1.15 -1.32; Ni 0.97 3.06 0.08; Nb -2.28 0.18 2.63"}, "moving_most_across_the_top": "the guest", "at_the_end": {"neighbours": {"Nb": {"count": 4, "shortest_Å": 2.49, "mean_Å": 2.66}, "Ni": {"count": 6, "shortest_Å": 2.44, "mean_Å": 2.57}}, "charge_e": -0.83, "volume_Å³": 17.4, "moment_μB": 0.0, "cell's_moment_μB": 2.4}, "jump_Å": 2.29, "neighbours_left_behind": 5, "other_atoms_that_moved_over_1_Å": [], "band": [[0.0, 0.0], [0.3, 0.12], [0.8, 0.27], [1.2, 0.09], [1.7, -0.27], [2.0, -0.47], [2.3, -0.55]], "moved_with_spin": false, "rise_in_the_cell's_pressure_from_start_to_top_GPa": -0.03, "estimated_change_at_a_relaxed_volume_eV": {"barrier": 0.0}}}], "run_times": ["r²SCAN relaxations and elastic bands in our DFT code, for a hop into a vacancy, 8 runs (99 atoms): 19 to 128 s each on one H200.", "searches for lower electronic states, and single points in r²SCAN, PBEsol and RPBE, in our DFT code, 15 runs (99 to 100 atoms): 40 to 155 s each on one H200.", "a search for paths on the learned potential PET-MAD-S 1.6, 4 runs (99 atoms): 634 to 889 s each on 4 vCPUs (AMD EPYC).", "r²SCAN relaxations in our DFT code, of a guest on the host's site, 4 runs (100 atoms): 140 to 371 s each on 8 vCPUs (AMD EPYC, Intel Xeon).", "r²SCAN relaxation of an element's crystal in our DFT code, 3 runs (1 atoms): 7 to 9 s each on 8 vCPUs (AMD EPYC).", "PBEsol relaxation of an element's crystal in our DFT code, 3 runs (1 atoms): 7 s each on 8 vCPUs (AMD EPYC).", "RPBE relaxation of an element's crystal in our DFT code, 3 runs (1 atoms): 6 to 9 s each on 8 vCPUs (AMD EPYC)."]}